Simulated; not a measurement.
{"formula": "AgAu6Al", "space_group": "P4/mmm", "property": "Bader charges", "method": {"name": "r²SCAN, with Bader's analysis of the density", "program": "our DFT code", "known_error": "In our tests on over 100 crystals, our DFT code's and VASP's mean charges of an element differed by 0.01 e in the median, and by about 0.3 e at most, in perchlorates, where our DFT code's match a calculation with all the electrons."}, "notes": ["Sites are numbered by element in the order of the structure's list, and are given only where an element's atoms differ by 0.05 e or more.", "A Bader charge is not an oxidation state: in a salt it's usually smaller, and in an alloy it also counts how the atoms share the space.", "Our own script averages the atoms' charges, and gives any maximum of the density on a bond between two like atoms of a non-metal or metalloid to those atoms.", "Electrons between the atoms, as in an electride, count as an atom's unless the density has a maximum there.", "The values leave out spin–orbit coupling."], "structure": {"cell": {"a": 5.857, "c": 3.987}, "sites": [["Ag", "1a", 0, 0, 0], ["Au", "2f", 0, 0.5, 0], ["Au", "4k", 0.2574, 0.2574, 0.5], ["Al", "1c", 0.5, 0.5, 0]], "relaxed_in": "r²SCAN", "starting_structure": "a calculated one from the Alexandria database"}, "values": {"mean_charges_e": {"Ag": 0.26, "Au": -0.33, "Al": 1.72}, "charges_of_unlike_sites_e": {"Au1": -0.27, "Au2": -0.36}, "mean_basin_volumes_Å3": {"Ag": 15.4, "Au": 18.9, "Al": 8.0}}, "ground_state": {"method": "r²SCAN", "program": "our DFT code", "energy_above_hull_meV_per_atom": 32, "magnetic_order": "none"}, "notes_on_the_results": {"notes": ["The remaining notes are on the crystal's structure and ground state.", "The crystal's relaxation began in space group Amm2 with 8 atoms in the primitive cell, and ended within 0.03 Å of the higher symmetry of space group P4/mmm."]}, "run_times": {"this_property": ["Our DFT code, r²SCAN single point with Bader charges (8 atoms, 700 k-points): 34 s on 4 vCPUs (AMD EPYC)."]}}